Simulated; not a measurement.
{"formula": "AgFe2Br6Cl2", "space_group": "P-1", "property": "orbital make-up of the electronic states", "method": {"name": "r²SCAN+U+rVV10 (U = 2.5 eV on Fe), with Löwdin's projections of the states", "program": "our DFT code", "known_error": "In our tests on eleven compounds of Cr to Ni, VASP's U, which acts on other orbitals than our DFT code's, gave the d states 1 to 9 points more of the valence edge, in one made the lowest empty state another band's, and moved the d states' centre up by up to 0.4 eV and the anion's p down by up to 0.6 in the five where those were compared, while another choice of orbitals often changes a share by 10 to 60% of itself."}, "notes": ["Our DFT code projects the states on free atoms' orbitals, made orthogonal by Löwdin's method, and our own script averages over energy, so counts and shares are approximate.", "A shell's centre is the mean energy of the middle 80% of its filled states, over all its element's atoms, and its marks are the means around their 10% and 90% points. Its count includes its share of the bonds, so a formally empty shell has one too.", "Energies are from the valence-band top, and states are counted down to −12 eV, or −17 for Br 4p and Cl 3p. A shell may have gaps between its marks, so its centre is a mean and needn't be a level. Weight in a distant band can pull a mark far out, and the centre too.", "The U lowers the filled states of the shell that it acts on and raises the empty ones, so these figures depend on its size.", "The shares of the highest filled and the lowest empty state are means over any states that are degenerate with them. Those within 0.3 eV can differ, since a flatter band nearby can outweigh that state.", "The rest of the states lies in shells that aren't named, such as most elements' outer s, or in no orbital, as between the atoms. Most metals' empty p shells aren't projected on, so their neighbours' counts and shares take in part of that weight.", "These states are calculated without spin–orbit coupling, which would split Br 4p.", "The remaining notes are on the crystal's structure and ground state.", "In our tests on five chlorides and bromides, the gap in r²SCAN with a U was up to 1.5 eV too narrow.", "r²SCAN+U+rVV10 can choose the wrong magnetic order, or give one to a crystal that really has none."], "caution": "The crystal's structure or ground state is in some doubt; see the notes after the results.", "values": {"filled_shells": {"Ag 4d": {"electrons_per_atom": 9.6, "centre_eV": -3.29, "lower_mark_eV": -4.5, "upper_mark_eV": -1.4}, "Fe 3d": {"electrons_per_atom": 5.9, "centre_eV": -5.54, "lower_mark_eV": -6.3, "upper_mark_eV": -1.5}, "Br 4p": {"electrons_per_atom": 5.4, "centre_eV": -1.81, "lower_mark_eV": -4.0, "upper_mark_eV": -0.4}, "Cl 3p": {"electrons_per_atom": 5.5, "centre_eV": -1.63, "lower_mark_eV": -3.4, "upper_mark_eV": -0.6}}, "shares_within_0.3_eV_of_the_valence_band_top_percent": {"Br 4p": 73, "Ag 4d": 13, "Cl 3p": 8, "Fe 3d": 5, "the rest": 1}, "shares_within_0.3_eV_of_the_conduction_band_bottom_percent": {"Br 4p": 66, "Ag 4d": 25, "Cl 3p": 4, "Fe 3d": 3, "the rest": 2}, "shares_of_the_highest_filled_state_percent": {"Br 4p": 77, "Ag 4d": 16, "Cl 3p": 3, "Fe 3d": 2, "the rest": 1}, "shares_of_the_lowest_empty_state_percent": {"Br 4p": 66, "Ag 4d": 26, "Fe 3d": 3, "Cl 3p": 3, "the rest": 2}}, "structure": {"cell": {"a": 6.473, "b": 6.572, "c": 9.179, "alpha": 92.19, "beta": 92.48, "gamma": 117.09}, "sites": [["Ag", "1a", 0, 0, 0], ["Fe", "2i", 0.3404, 0.677, 0.7361], ["Br", "2i", 0.0054, 0.3246, 0.1776], ["Br", "2i", 0.3247, 0.9795, 0.1699], ["Br", "2i", 0.3428, 0.3451, 0.8146], ["Cl", "2i", 0.326, 0.6843, 0.5028]], "relaxed_in": "r²SCAN+U+rVV10 (U = 2.5 eV on Fe)", "starting_structure": "a calculated one from the Alexandria database"}, "ground_state": {"method": "r²SCAN+U+rVV10", "program": "our DFT code", "energy_above_hull_meV_per_atom": 85, "magnetic_order": "antiferromagnetic", "kind_of_order_is_decided_in_this_method": false}, "notes_on_the_results": {"notes": ["The remaining notes are on the crystal's structure and ground state.", "The crystal's relaxation began in space group P-3 with 11 atoms in the primitive cell, and didn't keep that symmetry.", "Against the structure on which the magnetic orders were first compared, the lowest one's relaxation strains the crystal by up to 6.1% and shifts atoms by up to 0.15 Å.", "The electrons with a U may settle in several states, and this is the lowest that a search found in this cell."]}, "run_times": {"this_property": ["Our DFT code, r²SCAN+U+rVV10 single point with density of states (22 atoms, 60 k-points, 270-point k-mesh for the density of states, spin-polarised): 16 min on 16 vCPUs (Intel Xeon)."]}}